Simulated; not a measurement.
{"formula": "TiNb3O2Cl7", "space_group": "C2/c", "property": "Bader charges", "method": {"name": "r²SCAN+U (U = 1.4 eV on Ti), with Bader's analysis of the density", "program": "our DFT code", "known_error": "In our tests on over 100 crystals, our DFT code's and VASP's mean charges of an element differed by 0.01 e in the median, and by about 0.3 e at most, in perchlorates, where our DFT code's match a calculation with all the electrons."}, "notes": ["Sites are numbered by element in the order of the structure's list, and are given only where an element's atoms differ by 0.05 e or more.", "A Bader charge is not an oxidation state: in a salt it's usually smaller, and in an alloy it also counts how the atoms share the space.", "Our own script averages the atoms' charges, and gives any maximum of the density on a bond between two like atoms of a non-metal or metalloid to those atoms.", "The remaining notes are on the crystal's structure and ground state.", "In our tests on five chlorides and bromides, the gap in r²SCAN with a U was up to 1.5 eV too narrow.", "r²SCAN+U can choose the wrong magnetic order, or give one to a crystal that really has none.", "A U can give moments to a compound with one d electron that really has none, as it does the metal SrVO₃, and VO₂, whose ions really pair."], "caution": "The crystal's structure or ground state is in some doubt; see the notes after the results.", "structure": {"cell": {"a": 12.767, "b": 14.731, "c": 12.809, "beta": 95.14}, "sites": [["Ti", "4a", 0, 0, 0], ["Ti", "4e", 0, 0.1124, 0.25], ["Nb", "8f", 0.1342, 0.2293, 0.6067], ["Nb", "8f", 0.1364, 0.3091, 0.3926], ["Nb", "8f", 0.2055, 0.1303, 0.4396], ["O", "8f", 0.0925, 0.1083, 0.5404], ["O", "8f", 0.0974, 0.1872, 0.3338], ["Cl", "4e", 0, 0.3791, 0.25], ["Cl", "4e", 0, 0.7937, 0.25], ["Cl", "8f", 0.0109, 0.3037, 0.9975], ["Cl", "8f", 0.1091, 0.0135, 0.8509], ["Cl", "8f", 0.1165, 0.1011, 0.1084], ["Cl", "8f", 0.1683, 0.3787, 0.6959], ["Cl", "8f", 0.1694, 0.468, 0.4524], ["Cl", "8f", 0.2486, 0.3355, 0.253]], "relaxed_in": "r²SCAN+U (U = 1.4 eV on Ti)", "starting_structure": "a calculated one from the Materials Project"}, "values": {"mean_charges_e": {"Ti": 1.99, "Nb": 1.6, "O": -1.21, "Cl": -0.62}, "charges_of_unlike_sites_e": {"Cl1": -0.66, "Cl2": -0.68, "Cl3": -0.57, "Cl4": -0.67, "Cl5": -0.66, "Cl6": -0.61, "Cl7": -0.61, "Cl8": -0.56}, "mean_basin_volumes_Å3": {"Ti": 9.2, "Nb": 13.2, "O": 13.1, "Cl": 28.8}}, "ground_state": {"method": "r²SCAN+U", "program": "our DFT code", "energy_above_hull_meV_per_atom": 0, "magnetic_order": "ferromagnetic", "kind_of_order_is_decided_in_this_method": false}, "notes_on_the_results": {"notes": ["The basins leave out 8% of the cell, where the density is under 0.001 electrons per bohr³.", "The remaining notes are on the crystal's structure and ground state.", "The magnetic order is undecided, since the lowest states are too close to rank with confidence.", "The gap depends on the order: in r²SCAN+U and on the same k-points, another state, with opposed spins and no net moment, has a gap that is 0.05 eV wider."]}, "run_times": {"this_property": ["Our DFT code, r²SCAN+U single point with Bader charges (52 atoms, 48 k-points, spin-polarised): 3.4 min on 16 vCPUs (AMD EPYC)."]}}